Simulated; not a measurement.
{"formula": "Ta3Co4B7", "space_group": "Cmcm", "property": "magnetic ground state among collinear orders", "method": {"name": "r²SCAN", "program": "dft", "known_error": "On metals of V to Ni other than oxides and halides in our tests, it told rightly whether a magnet has a net moment or is an antiferromagnet in 82 of 96, made strong magnets' net moments 14% too large on average, and gave moments to 13 of 22 that have no magnetic order. Its competing phases and elements may have used any of our builds. Put on one zero, their energies agreed within 0.13 meV per atom in nine of ten, but about one magnetic run in fifty ended in another state."}, "notes": ["The moments are spins alone, and a site's is that within a sphere whose radius is about 0.4 of its atom's shortest bond.", "A label such as Ta1 counts that element's sites, in the structure's order.", "The values with spin–orbit coupling rest on a further run, with no atom moved and the spins started along c. All the others leave it out.", "Moments that are too large can reverse the polarisation's sign, as they do in iron.", "r²SCAN puts the magnetic metals Cr, Fe and Co too low in energy beside many of their compounds, so one that has been made can seem unstable, most of all where that element is among its competing phases.", "In our tests r²SCAN made most magnetic metals' net moments too large, a few by over half. A weak moment can be several times too large, and even a large one may not be real."], "caution": "Some of these results are doubtful; see the notes after them.", "structure": {"cell": {"a": 3.173, "b": 18.241, "c": 8.818}, "sites": [["Ta", "4c", 0, 0.1988, 0.25], ["Ta", "8f", 0, 0.0812, 0.5553], ["Co", "4c", 0, 0.042, 0.25], ["Co", "4c", 0, 0.3439, 0.25], ["Co", "8f", 0, 0.3013, 0.507], ["B", "4c", 0, 0.4546, 0.25], ["B", "8f", 0, 0.2103, 0.6448], ["B", "8f", 0, 0.39, 0.6475], ["B", "8f", 0, 0.4846, 0.593]], "relaxed_in": "r²SCAN", "starting_structure": "a calculated one from the Open Quantum Materials Database"}, "values": {"magnetic_order": "ferromagnetic", "kind_of_order_is_decided_in_this_method": false, "net_moment_μB_per_formula_unit": 1.1, "magnetisation_T": 0.1, "site_moments_μB": {"Ta1": 0.03, "Co1": 0.05, "Co2": 0.39, "Co3": 0.33}, "spin_polarisation_at_fermi_level_percent": -4, "with_spin_orbit": {"sizes_of_spin_moments_μB": {"Co": {"from": 0.06, "to": 0.37}}, "net_spin_moment_μB_per_formula_unit": 1.09}, "without_it_on_the_same_k_points": {"sizes_of_spin_moments_μB": {"Co": {"from": 0.05, "to": 0.38}}, "net_spin_moment_μB_per_formula_unit": 1.11}, "list_of_orders": [{"order": "spins opposed in none of the Co3–Co3 pairs at 2.46 Å, all of the Co2–Co3 pairs at 6.82 Å and all of the Co3–Co3 pairs at 7.25 Å", "energy_meV_per_magnetic_atom": -0.2}, {"order": "parallel spins", "energy_meV_per_magnetic_atom": 0}, {"order": "spins opposed in all of the Co3–Co3 pairs at 2.46 Å and all at 7.25 Å (0.3 μB on only 2/3 of the Co)", "energy_meV_per_magnetic_atom": 4.1}]}, "ground_state": {"method": "r²SCAN", "program": "dft", "energy_above_hull_meV_per_atom": 7}, "notes_on_the_results": {"notes": ["By their coarse meshes of k-points, the list's energies can be several meV off.", "The polarisation is averaged over about 0.1 eV, and is negative since it favours the minority spin.", "The magnetic order is undecided, since the lowest states are too close to rank with confidence. One of them has opposed spins and no net moment, and the values are for another. DFT often gives a metal weak moments that the real one lacks, so this one's may not be real.", "This is the lowest state found from 23 collinear starts. The list's distances and energies, per magnetic atom, are from rougher runs with fewer k-points, on the structure relaxed from parallel spins. With the full k-points, and relaxed only where that promised a gain, the best other state lies 0.7 meV per magnetic atom higher. The list leaves out further states, from +4.1 up. The atoms that count as magnetic here are 3/4 of the Co."]}}